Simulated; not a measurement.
{"formula": "Hf2Pt3Au", "space_group": "P4mm", "property": "optical response and colour of a metal", "method": {"name": "r²SCAN", "program": "dft", "known_error": "In our tests on 21 metals, its reflectance near 633 nm missed the measured one by 4 percentage points in the median, but by 19 to 28 in copper, TiN and AuAl₂, and in an earlier test by 38 in VN."}, "notes": ["The spectrum is that of independent particles, without local fields or spin–orbit coupling. The free electrons' damping isn't calculated, but taken as 0.1 eV. The transitions between bands are smeared by 0.1 eV, and their lifetimes, which would smooth peaks and dips, are left out.", "A reflectance is a flat surface's at normal incidence, and the colour is that of its mirror reflection in daylight. They and ε are means over polarisations. The film is free-standing and has that mean ε, and the sunlight is AM1.5G. The sphere is far smaller than the wavelength, and a value for a range is a mean over photon energy. The dip is the lowest clear local minimum from 390 to 750 nm, and its place is only rough.", "The lowest plasmon is taken as the first energy at which ε₁ rises through zero with an ε₂ under 2, or under 5 if that zero is sharp. The strongest peak of energy loss can lie far higher. Over 8 eV ε₁ often grazes zero, so the plasmon can be many eV wide, and another zero could have counted. Its energy hasn't been tested against measurement."], "structure": {"cell": {"a": 3.477, "c": 8.649}, "sites": [["Hf", "1a", 0, 0, 0], ["Hf", "1b", 0.5, 0.5, 0.4846], ["Pt", "1a", 0, 0, 0.328], ["Pt", "1a", 0, 0, 0.6499], ["Pt", "1b", 0.5, 0.5, 0.1461], ["Au", "1b", 0.5, 0.5, 0.8225]], "relaxed_in": "r²SCAN", "starting_structure": "a calculated one from the Open Quantum Materials Database"}, "values": {"unscreened_plasma_energy_of_free_electrons_eV": 4.68, "least_unscreened_plasma_energy_over_polarisations_eV": 4.02, "polarisation_of_plasmon_and_onset": "across c", "lowest_plasmon_eV": 11.67, "interband_onset_eV": null, "reflectance_percent": {"450 nm": 44, "550 nm": 37, "633 nm": 33, "650 nm": 33}, "permittivity_at_633_nm": {"ε1": 8.3, "ε2": 7.5}, "dip_in_reflectance": {"wavelength_nm": 630, "reflectance_percent": 33}, "interband_ε2": {"0.5 eV": 20, "0.75 eV": 11, "1 eV": 13, "1.25 eV": 15, "1.5 eV": 12, "2 eV": 7.2, "3 eV": 15, "5 eV": 17}, "colour_CIELAB": {"L*": 67, "a*": -1, "b*": -8, "C*": 8}, "sunlight_absorbed_by_an_opaque_piece_percent": 54, "daylight_through_a_10_nm_film_percent": 40, "width_of_hyperbolic_range_eV": 0.0, "absorption_of_a_small_sphere_in_water_um2_per_um3": {"400 to 700 nm": 8.3, "700 to 1350 nm": 8.7}, "mean_interband_ε2_from_800_to_2500_nm": 14}, "ground_state": {"method": "r²SCAN", "program": "dft", "energy_above_hull_meV_per_atom": 10, "magnetic_order": "none"}, "notes_on_the_results": {"notes": ["The free electrons' plasma energy is 4.68 eV (5.0 across c and 4.0 along c). The plasmon is given for light polarised across c, where the crystal conducts best. That polarisation's ε₁ first rises through zero at 1.00 eV, but with an ε₂ of 17 that is too damped to count as a plasmon. The lowest zero that is sharp, or has little loss, is the plasmon at 11.67 eV.", "Up to 8 eV, the mean ε₂ of the transitions between bands has local peaks of 16 at 1.2 eV and 20 at 4.1 eV. For light polarised across c, the ε₂ of the transitions between bands is already over 1 at 0.3 eV, the lowest energy that is looked at, so no onset is given. A clear window, in which it stays under 1 just above the plasmon, is looked for only where the plasmon lies under 5 eV.", "At 633 nm, depending on the polarisation, it reflects 31% across c and 36% along c, a contrast of 5 points.", "Between 0.5 and 5 eV, a small sphere of it in water absorbs with its most prominent peak at 1.65 eV, where its cross-section for each volume is 11 μm² per μm³ and ε is 0.41 + 11i for the polarisation that absorbs most. By 5 eV that cross-section has risen further, to 32. The sphere's plasmon needs ε₁ near −3.5 and a small ε₂.", "From 1.20 eV to 1.63 eV, ε₁ is negative for one polarisation and positive for another, and that is the widest of several such stretches. But to count as hyperbolic it has to be larger in size than ε₂ in both, and no such range is 0.05 eV wide. Within that stretch it comes nearest at 1.52 eV, where ε is −2.0 + 15i across c and 6.5 + 7.3i along c."]}, "run_times": {"this_property": ["r²SCAN single point with independent-particle optics (6 atoms, 588 k-points, 147-point k-mesh for the optics, 121 bands, k·p interpolation between the k-points): 61 s on 4 vCPUs (AMD EPYC)."]}}